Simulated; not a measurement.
{"formula": "Cd4SiS6", "space_group": "Cc", "property": "Seebeck coefficient against doping and temperature", "of": {"carriers": "electrons"}, "method": {"name": "Boltzmann equation at a constant relaxation time, on HSE06's bands with spin–orbit coupling, as our own script fitted them to its levels and r²SCAN's", "program": "The DFT code and BoltzTraP2 26.3.1", "known_error": "In our only tests with gaps over 1 eV in r²SCAN, on three oxides and TiCoSb, whose gaps reach 2.2 eV, it fell short of all 14 measured coefficients, typically by a third. Our checks add no k-points between the lines that a note describes, so a value can occasionally be off by several times what they show, above all where many bands cross near an edge, as in a supercell."}, "notes": ["Each mass is that of one parabolic band with as many electrons and the same conductivity or Seebeck coefficient.", "The values without an axis are for grains of all orientations side by side. In so low a symmetry the axes are the conductivity's principal ones, which are found anew at each doping and temperature.", "While one sign of carrier conducts, the coefficient depends on how the relaxation time changes with energy, and not on its length. The second set of values has scattering in proportion to the density of states, which in doped crystals missed measurements by more, nearly always falling short, and sometimes had the wrong sign.", "The highest power factor is sought among the dopings of 10¹⁷ to 10²¹ per cm³ that give the coefficient the carriers' own sign, and leave the Fermi level within 0.5 eV of the gap.", "Doping only moves the Fermi level in the static crystal's bands, which is crude at 10²¹ per cm³. Phonon drag and polarons are left out, and whether the crystal can be so doped or so heated isn't calculated.", "The remaining notes are on the crystal's structure and ground state.", "The gap in r²SCAN is typically 20 to 30% too narrow, by our tests."], "caution": "Some of these results are doubtful; see the notes after them.", "values": {"net_doping_per_cm3": [1e+18, 1e+19, 1e+20, 1e+21], "seebeck_coefficient_microvolt_per_K": {"300 K": [-303, -128, -34, null], "600 K": [-394, -205, -67, null], "900 K": [-449, -256, -98, null]}, "seebeck_coefficient_with_scattering_by_density_of_states_microvolt_per_K": {"300 K": [-257, -91, -16, null], "600 K": [-343, -157, -33, null], "900 K": [-394, -202, -53, null]}, "seebeck_coefficient_by_axis_microvolt_per_K": {"best conducting": {"300 K": [-303, -128, -34, null], "600 K": [-394, -205, -67, null], "900 K": [-449, -256, -98, null]}, "second": {"300 K": [-304, -128, -34, null], "600 K": [-394, -205, -67, null], "900 K": [-449, -256, -98, null]}, "third": {"300 K": [-303, -128, -34, null], "600 K": [-394, -204, -67, null], "900 K": [-448, -255, -97, null]}}, "conductivity_over_relaxation_time_1e18_per_ohm_m_s": {"300 K": [0.12, 1.2, 9.8, null], "600 K": [0.11, 1.1, 9.6, null], "900 K": [0.11, 1.1, 9.4, null]}, "conductivity_over_relaxation_time_by_axis_1e18_per_ohm_m_s": {"best conducting": {"300 K": [0.12, 1.2, 10, null], "600 K": [0.12, 1.2, 10, null], "900 K": [0.11, 1.1, 9.7, null]}, "second": {"300 K": [0.12, 1.2, 9.9, null], "600 K": [0.11, 1.1, 9.7, null], "900 K": [0.11, 1.1, 9.4, null]}, "third": {"300 K": [0.12, 1.1, 9.4, null], "600 K": [0.11, 1.1, 9.2, null], "900 K": [0.1, 1.0, 9.0, null]}}, "fermi_level_above_the_conduction_band_bottom_eV": {"300 K": [-0.02, 0.06, 0.31, null], "600 K": [-0.11, 0.03, 0.3, null], "900 K": [-0.21, -0.02, 0.28, null]}, "conductivity_mass_in_electron_masses": {"300 K": [0.23, 0.24, 0.29, null], "600 K": [0.25, 0.25, 0.29, null], "900 K": [0.26, 0.26, 0.3, null]}, "seebeck_mass_in_electron_masses": {"300 K": [0.23, 0.23, 0.25, null], "600 K": [0.23, 0.23, 0.25, null], "900 K": [0.24, 0.24, 0.25, null]}, "highest_power_factor_over_relaxation_time_1e10_W_per_m_K2_s": {"300 K": 1.9, "600 K": 5.3, "900 K": 9.4}, "doping_at_that_power_factor_per_cm3": {"300 K": 9e+18, "600 K": 3e+19, "900 K": 5e+19}, "seebeck_coefficient_at_that_power_factor_microvolt_per_K": {"300 K": -136, "600 K": -134, "900 K": -137}, "gap_of_these_bands_eV": 2.55}, "structure": {"cell": {"a": 12.432, "b": 7.097, "c": 12.457, "beta": 110.54}, "sites": [["Cd", "4a", 0, 0.0774, 0], ["Cd", "4a", 0.1319, 0.3023, 0.3446], ["Cd", "4a", 0.3167, 0.3879, 0.6926], ["Cd", "4a", 0.3441, 0.1056, 0.0043], ["Si", "4a", 0.0674, 0.23, 0.7549], ["S", "4a", 0.1116, 0.4719, 0.6768], ["S", "4a", 0.1373, 0.0131, 0.2068], ["S", "4a", 0.1405, 0.2703, 0.9354], ["S", "4a", 0.3222, 0.2485, 0.507], ["S", "4a", 0.3863, 0.2617, 0.2031], ["S", "4a", 0.4485, 0.2707, 0.8862]], "relaxed_in": "r²SCAN", "starting_structure": "a measured one from the Crystallography Open Database"}, "ground_state": {"method": "r²SCAN", "program": "dft", "energy_above_hull_meV_per_atom": 0, "magnetic_order": "none"}, "notes_on_the_results": {"notes": ["The bands are r²SCAN's, corrected by a fit to HSE06's own levels at 36 k-points. Near the edges the fit misses a point that is left out of it by about 2 meV, on average.", "The bands have a gap of 2.55 eV, against a gap of 1.97 eV in r²SCAN with spin–orbit coupling.", "Within 0.3 eV of their bottom, the conduction bands have minima at Γ (one valley).", "The sums count the calculated bands' states within 1.2 eV of the band edges, with BoltzTraP2's limit on the Fermi function's argument (fd._FD_XMAX) set to 60. For the second set, our script finds the mean squared velocity at each energy in bins of 0.005 meV, on up to eight randomly shifted k-meshes.", "BoltzTraP2 interpolated the bands from 339 k-points that symmetry leaves distinct, and misses further points near the edges by about 1 meV. The crystal's lattice planes lie up to 11.7 Å apart, so each k-point near a band edge was put on a line of 12 across the zone, at right angles to those planes. As a check, the sums were repeated with lines of half as many, and with a Fourier series that is smoother from one line to the next, each time with other random shifts. That changes the given tables of Seebeck coefficients and conductivities by 4% or less, with a coefficient's size taken as at least 86 μV/K and at most 500.", "A null Seebeck coefficient at one doping is where the Fermi level would lie over 0.5 eV beyond the gap, which wasn't calculated."]}, "run_times": {"this_property": ["r²SCAN+SOC single point with band energies, 5 runs (22 atoms, 24 k-points): from 27 s (bands at 4 k-points) to 2.7 min (bands at 67 k-points) on 16 vCPUs (Intel Xeon), summing to 7.6 min.", "Gaussian-process model of a hybrid's correction to the bands, 3 runs: 1 to 2 s each on 4 vCPUs (Intel Xeon), summing to 4 s.", "HSE06+SOC single point with band energies, 5 runs (22 atoms, 15 k-points, bands at 6 k-points, light settings): 4.2 to 7.5 min each on 32 vCPUs (Intel Xeon), summing to 30 min.", "r²SCAN+SOC single point with band energies, 4 runs (22 atoms, 24 k-points): from 1.9 min to 4.6 min (both of those: bands at 61 k-points) on 16 vCPUs (Intel Xeon), summing to 13 min.", "BoltzTraP2, band interpolation and Boltzmann transport, 3 runs (22 atoms, 30 bands): from 32 s (234 irreducible k-points) to 33 s (339 irreducible k-points) on 4 vCPUs (AMD EPYC), summing to 97 s.", "BoltzTraP2, band interpolation and search for valleys (22 atoms, 30 bands, 100 irreducible k-points): 4 s on 4 vCPUs (AMD EPYC).", "Together these used 22 vCPU-hours."]}}